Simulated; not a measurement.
{"formula": "CrPd12Zn3", "space_group": "P4/mmm", "property": "magnetic ground state among collinear orders", "method": {"name": "r²SCAN", "program": "dft", "known_error": "On metals of V to Ni other than oxides and halides in our tests, it told rightly whether a magnet has a net moment or is an antiferromagnet in 82 of 96, made strong magnets' net moments 14% too large on average, and gave moments to 13 of 22 that have no magnetic order. Its competing phases and elements may have used any of our builds. Put on one zero, their energies agreed within 0.13 meV per atom in nine of ten, but about one magnetic run in fifty ended in another state."}, "notes": ["The moments are spins alone, and a site's is that within a sphere whose radius is about 0.4 of its atom's shortest bond.", "r²SCAN puts the magnetic metals Cr, Fe and Co too low in energy beside many of their compounds, so one that has been made can seem unstable, most of all where that element is among its competing phases.", "Plain r²SCAN's moments in the antiferromagnetic metals that we tested were about right where the measured ones are large, but 1 to 2 μB too high where those are about 2 μB or less. Plain r²SCAN also gives moments, small or large, to many metals that have no magnetic order."], "caution": "Some of these results are doubtful; see the notes after them.", "values": {"magnetic_order": "antiferromagnetic", "kind_of_order_is_decided_in_this_method": true, "net_moment_μB_per_formula_unit": 0.0, "site_moments_μB": {"Cr": [3.35, -3.35]}, "list_of_orders": [{"order": "the ground state's order (spins opposed in all of the Cr–Cr pairs at 3.87 Å and none at 15.58 Å)", "energy_meV_per_magnetic_atom": -141}, {"order": "spins opposed in all of the Cr–Cr pairs at 3.87 Å and all at 15.58 Å", "energy_meV_per_magnetic_atom": -140}, {"order": "spins opposed in half of the Cr–Cr pairs at 3.87 Å and none at 15.58 Å", "energy_meV_per_magnetic_atom": -64}, {"order": "spins opposed in half of the Cr–Cr pairs at 3.87 Å and all at 15.58 Å", "energy_meV_per_magnetic_atom": -64}, {"order": "parallel spins", "energy_meV_per_magnetic_atom": 0}]}, "structure": {"cell": {"a": 3.867, "c": 15.585}, "sites": [["Cr", "1a", 0, 0, 0], ["Pd", "1c", 0.5, 0.5, 0], ["Pd", "1d", 0.5, 0.5, 0.5], ["Pd", "2h", 0.5, 0.5, 0.2497], ["Pd", "4i", 0, 0.5, 0.1253], ["Pd", "4i", 0, 0.5, 0.3753], ["Zn", "1b", 0, 0, 0.5], ["Zn", "2g", 0, 0, 0.2519]], "relaxed_in": "r²SCAN", "starting_structure": "a calculated one from the Alexandria database"}, "ground_state": {"method": "r²SCAN", "program": "dft", "energy_above_hull_meV_per_atom": 32}, "notes_on_the_results": {"notes": ["By their coarse meshes of k-points, the list's energies can be several meV off.", "Spins are opposed in all of the Cr–Cr pairs at 3.87 Å and in none at 5.47 Å. The spins form alternating (110) layers, 2.7 Å apart.", "This is the lowest state found from six collinear starts. The list's distances and energies, per Cr, are from rougher runs with fewer k-points, on the structure relaxed from parallel spins. With the full k-points, and relaxed only where that promised a gain, this state lies 141 meV per Cr below parallel spins. Relaxing this order promised next to no gain, so its structure is the one to which the parallel start relaxed. The list leaves out further states, from −13.6 up."]}}